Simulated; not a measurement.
{"formula": "SrTb2S4", "space_group": "Pnma", "property": "electronic permittivity and Born charges", "method": {"name": "HSE06 perturbation theory, with the ions held, on the structure from r²SCAN", "program": "our DFT code", "known_error": "In our tests of HSE06 on 19 crystals without moments, the electronic permittivity was typically 2% from the measured one, and at worst 35% too low, but no tested crystal had 4f in the core."}, "notes": ["The indices and the reflectance, at normal incidence, hold well below the gap and above the vibrations, and the polarisability is by Clausius and Mossotti's relation. A single permittivity is a mean over directions, and the single index and the reflectance follow from the mean electronic permittivity. The principal indices are listed lowest first, and the birefringence is their spread.", "Tensors have x along a and y in the plane of a and b, and a Born tensor is that of the atom at its site's listed position, with a row for each direction of the field. An element's sites are numbered in the structure's order.", "The structure's stability wasn't tested in HSE06.", "The remaining notes are on the crystal's structure and ground state.", "Tb is calculated as trivalent, with its 4f electrons held in the core, so their moment and levels are left out. Its PAW file is pslibrary's, regenerated with an added f projector that was set by agreement with VASP.", "The gap in r²SCAN is usually too narrow, but the 4f levels that are left out, above all Pr's and Tb's, can really lie inside a wide gap, and make the real one narrower still."], "caution": "Some of these results are doubtful; see the notes after them.", "values": {"electronic_permittivity": 5.33, "refractive_index": 2.31, "principal_refractive_indices": [2.267, 2.322, 2.336], "birefringence": 0.069, "reflectance_below_the_gap": 0.156, "electronic_polarisability_Å3_per_formula_unit": 24.5, "electronic_permittivity_tensor": [[5.14, 0, 0], [0, 5.46, 0], [0, 0, 5.39]], "born_charges_e": [{"site": "Sr", "mean": 2.62, "tensor": [[2.83, 0, 0.02], [0, 2.42, 0], [0.11, 0, 2.62]]}, {"site": "Tb1", "mean": 3.89, "tensor": [[3.31, 0, -0.22], [0, 4.13, 0], [-0.08, 0, 4.22]]}, {"site": "Tb2", "mean": 3.8, "tensor": [[3.41, 0, -0.39], [0, 4.34, 0], [-0.26, 0, 3.65]]}, {"site": "S1", "mean": -2.53, "tensor": [[-2.33, 0, -0.07], [0, -2.78, 0], [0.08, 0, -2.48]]}, {"site": "S2", "mean": -2.59, "tensor": [[-2.93, 0, -0.09], [0, -2.77, 0], [-0.1, 0, -2.06]]}, {"site": "S3", "mean": -2.56, "tensor": [[-2.29, 0, 0.07], [0, -2.77, 0], [-0.03, 0, -2.63]]}, {"site": "S4", "mean": -2.63, "tensor": [[-2.0, 0, 0.49], [0, -2.58, 0], [0.61, 0, -3.32]]}]}, "structure": {"cell": {"a": 12.038, "b": 4.007, "c": 14.391}, "sites": [["Sr", "4c", 0.2428, 0.25, 0.1614], ["Tb", "4c", 0.0691, 0.25, 0.39], ["Tb", "4c", 0.0807, 0.25, 0.8988], ["S", "4c", 0.0852, 0.25, 0.579], ["S", "4c", 0.2922, 0.25, 0.8242], ["S", "4c", 0.3692, 0.25, 0.5268], ["S", "4c", 0.478, 0.25, 0.284]], "relaxed_in": "r²SCAN", "starting_structure": "a calculated one from the Materials Project"}, "ground_state": {"method": "r²SCAN", "program": "our DFT code", "energy_above_hull_meV_per_atom": 0, "magnetic_order_without_4f_moments": "none"}, "notes_on_the_results": {"notes": ["The field's k-mesh was a little too coarse. So HSE06's response is corrected by two thirds of the change that r²SCAN shows from that mesh to a converged one, since HSE06's electronic permittivity changed by about that share in our tests. Uncorrected, the mean electronic permittivity is 5.20."]}, "run_times": {"this_property": ["Our DFT code, HSE06 single point (28 atoms, 6 k-points): 2.4 min on 16 vCPUs (AMD EPYC).", "Our DFT code, HSE06 DFPT permittivity and Born charges with their ground state (28 atoms, 6 k-points): 16 min on 32 vCPUs (AMD EPYC).", "Our DFT code, r²SCAN DFPT permittivity and Born charges with their ground state, 2 runs (28 atoms): 66 s (6 k-points) and 11 min (24 k-points, 160-point k-mesh for the field's response in a reduced basis) on 16 vCPUs (AMD EPYC).", "Together these used 13 vCPU-hours."]}}